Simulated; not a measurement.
{"step": "Al(Me-amd)I* → Al(Me-amd)* + I*", "abbreviations": {"Me-amd": "N,N'-dimethylacetamidinate, C4H9N2"}, "face": "IrAl(110)", "about": "Part of a network of reactions for the thermal atomic layer deposition of IrAl on itself. The slab was cut from the crystal at rev-vdW-DF2's lattice (a = 3.006 Å), and is 6.5 Å thick, with its lowest 50% of atoms held and Al and Ir outermost. In rev-vdW-DF2 it had the lowest surface energy, by only 1 to 3%, of 8 endings of 5 low-index faces that aren't polar, each in its smallest cell, at chemical potentials midway between those of the film's equilibria with its two neighbouring solids. In rev-vdW-DF2's tests of this slab with Cl, CO and an adatom, a finer k-mesh than the energies' moved an energy of adsorption by up to 0.04 eV (2.2%), a wider cell (where the site was the same) by 0.02 eV (1.0%), and more held layers by 0.08 eV (4.1%), where the percentages are of those energies' mean size.", "method": "Plane-wave PAW DFT in our DFT code. rev-vdW-DF2 made the structures and vibrations, from starts that learned potentials proposed, and r²SCAN+rVV10, optB88-vdW and RPBE are single points on those structures. optB88-vdW is close kin to rev-vdW-DF2, so their agreement shows little, and RPBE has no dispersion, so it binds large fragments too weakly. A star marks what is adsorbed. Each fragment is alone in its cell on a clean face, where a film that grows is crowded and rough. Energies are electronic, with no zero-point energy unless they say so. The slab is Al32Ir32, with its lowest 32 atoms held, in a cell of 1.02 nm² by 25 Å, with a dipole correction. Its k-mesh is 2×2 shifted for structures and 3×3 for energies, which are extrapolated from a Gaussian smearing of 0.2 eV. Each energy had a search for lower electronic states. rev-vdW-DF2's also tested for a magnet, and the other methods have spin only where it found one. Wavenumbers are with the slab held still, so by the reduced mass the stretch of a bond to one of its atoms is too low, by up to about half where that atom is much the lighter. Reactants and products are each at their lowest found, and apart, from runs that aren't among those timed here. Atoms count as bonded within 1.22 times the sum of their covalent radii plus 0.1 Å, and hollows of different stacking aren't told apart.", "search": "The learned potential PET-MAD began 18 scans and 40 guesses with the bonds half made, and refined the lowest, which it also tried at 24 other places. Another learned potential climbed from 32 copies of the lowest tops. DFT tried 3 of the lowest paths, and a lower one may exist. Moves between sites and conformers are taken to be faster than the step. One calculator jumped between all these structures, which is the likely cause of any warning on its trajectory's energy.", "known_errors": ["Against 15 barriers of small molecules on Ru, Rh, Ir and NiAl, derived from measurements (three are those of functionals that match molecular beams, one of them RPBE), the mean absolute error was 0.41 eV (46% of the mean size) in rev-vdW-DF2, 0.50 (55%) in r²SCAN+rVV10, 0.35 (39%) in optB88-vdW and 0.16 (18%) in RPBE. On average rev-vdW-DF2 put the 7 from the gas 0.56 eV (77%) too low, the 5 splittings on the surface 0.29 eV (31%) too low and the 3 recombinations 0.28 eV (22%) too high. In rev-vdW-DF2, 29 differences between them of over 0.2 eV (0.87 on average) were 58% off, and 86% had the right sign. So rev-vdW-DF2 missed our pass mark (0.2 eV and 25%, with differences under 50% off and 85% right in sign). RPBE met it. Trends between faces are barely tested. No measured case had a halogen, a precursor or a large ligand, or was on Mo or a silicide.", "In all 26 whole reactions that were checked against tabulated enthalpies (of metal halides, carbonyls and RuO₄), all four methods put the way from the gaseous precursor to the film too far uphill, by a mean 1.6 to 1.9 eV a molecule (47% to 57% of the mean size). Their spread doesn't show this error, and how it's shared among the steps is unknown.", "A random 162 steps were searched again on PET-MAD alone, about three times as hard and from another seed. In rev-vdW-DF2 its top was over 0.1 eV lower (about 14% of a typical barrier) in 24, and that much higher in 11. Only 10 of the lower ones were converged saddles that lead to the products, and those were at most 0.5 eV lower.", "As a test of the program alone, VASP made r²SCAN+rVV10 single points on the same structures for 1099 steps of smaller fragments without spin. Its barriers differed from our DFT code's by a mean 0.004 eV (0.6% of their mean size), and by at most 0.03."], "outcome": "The top is a saddle that was converged on DFT's forces, with a negative curvature along its mode. DFT relaxations from its two sides gave the structures before and after it. Those could stop at 0.05 eV/Å, so either may be a shelf and no true minimum.", "top_above_the_reactants_eV": {"rev-vdW-DF2": 0.1, "r²SCAN+rVV10": 0.1, "optB88-vdW": 0.12, "RPBE": 0.1, "range": "0.02 eV, 19% of their mean size (0.02 eV without RPBE)"}, "reaction_energy_eV": {"rev-vdW-DF2": -0.31, "r²SCAN+rVV10": -0.39, "optB88-vdW": -0.23, "RPBE": -0.37, "range": "0.16 eV, 49% of their mean size (0.16 eV without RPBE)", "signs": "agree"}, "rates": {"about": "By transition-state theory, at kT/h over the highest in free energy of the top and the two sides, with no tunnelling, diffusion or count of equivalent paths. Where two fragments meet, a constant is per site, and is to be multiplied by both coverages. The adsorbate's atoms vibrate harmonically on a rigid slab, with imaginary modes and those under 50 cm⁻¹ raised to that, which understates the entropy of what is loosely bound.", "°C": [200, 300, 400], "forward": {"rev-vdW-DF2_zero_point_change_to_the_top_eV": -0.01, "rev-vdW-DF2_prefactor_over_the_top_at_300_°C_per_s": "2.3e+12", "log10_rate_constant_per_s": {"rev-vdW-DF2": [11.4, 11.6, 11.7], "r²SCAN+rVV10": [11.4, 11.6, 11.7], "optB88-vdW": [11.2, 11.4, 11.5], "RPBE": [11.4, 11.6, 11.7], "range": [0.2, 0.2, 0.2], "range_without_RPBE": [0.2, 0.2, 0.2]}}, "backward": {"rev-vdW-DF2_zero_point_change_to_the_top_eV": -0.01, "rev-vdW-DF2_prefactor_over_the_top_at_300_°C_per_s": "1.5e+12", "log10_rate_constant_per_s": {"rev-vdW-DF2": [7.9, 8.6, 9.2], "r²SCAN+rVV10": [7.0, 7.9, 8.5], "optB88-vdW": [8.5, 9.2, 9.6], "RPBE": [7.2, 8.1, 8.7], "range": [1.5, 1.3, 1.1], "range_without_RPBE": [1.5, 1.3, 1.1]}}}, "in_rev-vdW-DF2": {"apart": {"Al(Me-amd)I*": "Al to 2 Al and 1 Ir; I to 1 Ir", "Al(Me-amd)*": "Al to 2 Al and 2 Ir", "I*": "I to 1 Al and 2 Ir"}, "along_the_path": {"before": {"eV_against_the_top_on_the_structures_mesh": -0.11, "parting_Al1–I17_Å": 2.88, "bonded": "Al to 1 Al and 1 Ir; I to 1 Ir"}, "top": {"eV_against_the_top_on_the_structures_mesh": 0.0, "parting_Al1–I17_Å": 3.11, "bonded": "Al to 1 Al and 2 Ir; I to 1 Al and 1 Ir"}, "after": {"eV_against_the_top_on_the_structures_mesh": -0.28, "parting_Al1–I17_Å": 4.17, "bonded": "Al to 2 Al and 2 Ir; I to 1 Al and 2 Ir"}}, "at_the_top": {"bonds_to_the_slab_Å": {"Al1–Ir(s)": [2.41, 2.97], "Al1–Al(s)": [2.86], "I17–Ir(s)": [2.79], "I17–Al(s)": [3.07]}, "own_bonds_Å": {"Al1–N6": 1.93, "C2–N6": 1.44, "Al1–C7": 2.35, "N6–C7": 1.34, "C7–C8": 1.49, "Al1–N12": 1.93, "C7–N12": 1.34, "N12–C13": 1.44, "Al1–I17": 3.11}, "bader_charge_e": 0.81, "bader_charges_e": {"Al1": 2.07, "C2": 0.37, "N6": -1.37, "C7": 0.98, "C8": 0.02, "N12": -1.37, "C13": 0.36, "I17": -0.41}, "work_function_eV": {"clean": 5.22, "with_it": 3.71}, "d_band_centre_of_the_bonded_atoms_when_clean_eV": -1.69, "largest_move_of_a_slab_atom_Å": 0.19, "wavenumbers_cm-1": "32i 28 35 40 59 60 74 88 100 104 114 140 163 191 208 262 270 315 510 558 584 586 797 932 1011 1064 1087 1107 1125 1138 1255 1348 1383 1400 1420 1424 1438 1443 1444 1449 1490 1519 2892 2901 2938 2948 2954 2993 3006 3008 3058", "structure_Å": "Al1 0.00 0.00 1.97; C2 -0.39 -2.43 4.01; H3 -1.04 -2.40 4.90; H4 -0.94 -2.93 3.20; H5 0.49 -3.05 4.24; N6 -0.03 -1.11 3.55; C7 0.79 -0.26 4.16; C8 1.48 -0.49 5.47; H9 1.29 0.36 6.15; H10 2.57 -0.54 5.31; H11 1.15 -1.41 5.95; N12 0.96 0.84 3.41; C13 1.84 1.93 3.75; H14 1.48 2.49 4.64; H15 2.87 1.60 3.94; H16 1.88 2.63 2.90; I17 -2.77 1.33 2.43; Al(s) -1.15 1.51 -0.17; Ir(s) -0.28 -0.98 -0.21; Ir(s) 1.44 1.45 -0.19; Ir(s) -3.77 1.50 -0.17"}}, "run_times": ["a search for a fragment's poses with the learned potential PET-MAD (81 atoms): 788 s on 16 vCPUs (Intel Xeon).", "a search for a step's saddles with the learned potential PET-MAD (81 atoms): 1,635 s on 16 vCPUs (Intel Xeon).", "rev-vdW-DF2 search for a saddle and its ends in our DFT code, with the learned potential PET-MAD choosing the steps, 5 runs (81 atoms): 424 to 4,587 s each on 16 vCPUs (AMD EPYC, Intel Xeon).", "rev-vdW-DF2 relaxation of a slab in our DFT code (64 atoms): 18 s on 16 vCPUs (AMD EPYC).", "rev-vdW-DF2 single point on a slab in our DFT code, with a search for lower electronic states, 3 runs (64 to 81 atoms): 13 to 241 s each on 16 vCPUs (AMD EPYC).", "r²SCAN+rVV10 single point on a slab in our DFT code, with a search for lower electronic states, 2 runs (64 to 81 atoms): 79 to 82 s each on 16 vCPUs (AMD EPYC).", "optB88-vdW single point on a slab in our DFT code, with a search for lower electronic states, 2 runs (64 to 81 atoms): 30 to 36 s each on 16 vCPUs (AMD EPYC).", "RPBE single point on a slab in our DFT code, with a search for lower electronic states, 2 runs (64 to 81 atoms): 19 to 52 s each on 16 vCPUs (AMD EPYC, Intel Xeon).", "searches for saddles and their ends with a learned potential, and not DFT (81 atoms): 30 s on one shared H100.", "rev-vdW-DF2 force constants of an adsorbate by finite differences in our DFT code, 3 runs (81 atoms): 343 to 1,554 s each on 16 vCPUs (AMD EPYC, Intel Xeon)."]}